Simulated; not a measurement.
{"formula": "La2MgCoSb", "space_group": "P4/mmm", "property": "optical response and colour of a metal", "method": {"name": "r²SCAN+rVV10", "program": "dft", "known_error": "In our tests on 21 metals, its reflectance near 633 nm missed the measured one by 4 percentage points in the median, but by 19 to 28 in copper, TiN and AuAl₂, and in an earlier test by 38 in VN."}, "notes": ["The spectrum is that of independent particles, without local fields or spin–orbit coupling. The free electrons' damping isn't calculated, but taken as 0.1 eV. The transitions between bands are smeared by 0.1 eV, and their lifetimes, which would smooth peaks and dips, are left out.", "A reflectance is a flat surface's at normal incidence, and the colour is that of its mirror reflection in daylight. They and ε are means over polarisations. The film is free-standing and has that mean ε, and the sunlight is AM1.5G. The sphere is far smaller than the wavelength, and a value for a range is a mean over photon energy. The dip is the lowest clear local minimum from 390 to 750 nm, and its place is only rough.", "r²SCAN+rVV10 misplaces the f levels of La, so the transitions from or to them are unreliable.", "The lowest plasmon is taken as the first energy at which ε₁ rises through zero with an ε₂ under 2, or under 5 if that zero is sharp. The strongest peak of energy loss can lie far higher. Over 8 eV ε₁ often grazes zero, so the plasmon can be many eV wide, and another zero could have counted. Its energy hasn't been tested against measurement.", "The remaining notes are on the crystal's structure and ground state.", "r²SCAN puts the magnetic metals Cr, Fe and Co too low in energy beside many of their compounds, so one that has been made can seem unstable, most of all where that element is among its competing phases."], "values": {"unscreened_plasma_energy_of_free_electrons_eV": 3.15, "least_unscreened_plasma_energy_over_polarisations_eV": 2.88, "polarisation_of_plasmon_and_onset": "across c", "lowest_plasmon_eV": 12.92, "interband_onset_eV": null, "reflectance_percent": {"450 nm": 51, "550 nm": 45, "633 nm": 40, "650 nm": 39}, "permittivity_at_633_nm": {"ε1": 7.3, "ε2": 12}, "dip_in_reflectance": {"wavelength_nm": 660, "reflectance_percent": 39}, "interband_ε2": {"0.5 eV": 24, "0.75 eV": 36, "1 eV": 25, "1.25 eV": 24, "1.5 eV": 17, "2 eV": 13, "3 eV": 14, "5 eV": 8.2}, "colour_CIELAB": {"L*": 73, "a*": -2, "b*": -5, "C*": 5}, "sunlight_absorbed_by_an_opaque_piece_percent": 51, "daylight_through_a_10_nm_film_percent": 28, "width_of_hyperbolic_range_eV": 0.0, "absorption_of_a_small_sphere_in_water_um2_per_um3": {"400 to 700 nm": 12, "700 to 1350 nm": 6.3}, "mean_interband_ε2_from_800_to_2500_nm": 27}, "structure": {"cell": {"a": 5.133, "c": 4.942}, "sites": [["La", "2e", 0, 0.5, 0.5], ["Mg", "1a", 0, 0, 0], ["Co", "1b", 0, 0, 0.5], ["Sb", "1c", 0.5, 0.5, 0]], "relaxed_in": "r²SCAN+rVV10", "starting_structure": "a calculated one from the Alexandria database"}, "ground_state": {"method": "r²SCAN+rVV10", "program": "dft", "energy_above_hull_meV_per_atom": 143, "magnetic_order": "none"}, "notes_on_the_results": {"notes": ["The free electrons' plasma energy is 3.15 eV (3.3 across c and 2.9 along c). The plasmon is given for light polarised across c, where the crystal conducts best. That polarisation's ε₁ first rises through zero at 0.45 eV, but with an ε₂ of 39 that is too damped to count as a plasmon. The lowest zero that is sharp, or has little loss, is the plasmon at 12.92 eV.", "Up to 8 eV, the mean ε₂ of the transitions between bands has local peaks of 36 at 0.8 eV and 18 at 2.6 eV. For light polarised across c, the ε₂ of the transitions between bands is already over 1 at 0.3 eV, the lowest energy that is looked at, so no onset is given. A clear window, in which it stays under 1 just above the plasmon, is looked for only where the plasmon lies under 5 eV.", "At 633 nm, by axis, ε is 6.4 + 15i across c and 9.2 + 6.5i along c. Depending on the polarisation, it reflects 44% across c and 31% along c, a contrast of 13 points.", "Between 0.5 and 5 eV, a small sphere of it in water absorbs with its most prominent peak at 1.73 eV, where its cross-section for each volume is 11 μm² per μm³ and ε is 1.5 + 15i for the polarisation that absorbs most. By 5 eV that cross-section has risen further, to 63. The sphere's plasmon needs ε₁ near −3.5 and a small ε₂.", "From 0.86 eV to 1.67 eV, ε₁ is negative for one polarisation and positive for another, and that is the widest of several such stretches. But to count as hyperbolic it has to be larger in size than ε₂ in both, and no such range is 0.05 eV wide. Within that stretch it comes nearest at 1.48 eV, where ε is −4.3 + 22i across c and 4.6 + 10i along c."]}, "run_times": {"this_property": ["r²SCAN+rVV10 single point with independent-particle optics (5 atoms, 432 k-points, 100 bands, k·p interpolation between the k-points): 62 s on 4 vCPUs (AMD EPYC)."]}}